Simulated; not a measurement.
{"formula": "ZrS3", "space_group": "P2_1/m", "property": "the optical frequencies, with the atoms that move in each", "method": {"name": "lattice dynamics at Γ, starting from the crystal as relaxed in vdW-DF2", "program": "VASP 6.6.1", "run_in": "vdW-DF2", "as_run": ["VASP calculated the vibrations at Γ from displacements in vdW-DF2, for the relaxed crystal."], "in_general": "The harmonic frequencies at the zone centre of the primitive cell are calculated in the ground state's own method and magnetic order, for a metal or an insulator. They leave out the longitudinal shift, anharmonicity and the rest of the zone, so they can't show that a crystal is stable. Against 15 or more crystals' measurements, r²SCAN's and HSE06's highest frequency was typically 2 or 3% off, more if soft. Our DFT code gives the force constants, or VASP the forces on displaced atoms, from which our own scripts take them. The scripts impose the crystal's symmetry and the acoustic sum rule, and find the modes."}, "notes": ["VASP calculated the vibrations at Γ from displacements in vdW-DF2, for the relaxed crystal."], "structure": {"cell": {"a": 5.32, "b": 3.737, "c": 9.333, "beta": 96.68}, "sites": [["Zr", "2e", 0.219, 0.25, 0.3467], ["S", "2e", 0.0177, 0.25, 0.8246], ["S", "2e", 0.62, 0.25, 0.8281], ["S", "2e", 0.7391, 0.25, 0.4485]], "relaxed_in": "vdW-DF2", "starting_structure": "a calculated one from the Materials Project"}, "values": {"lowest_optical_vibration_at_Γ_in_cm⁻¹": 71, "highest_vibration_at_Γ_without_the_longitudinal_shift_in_cm⁻¹": 480}, "notes_on_the_results": {"notes": ["Optical vibrations at Γ in cm⁻¹, each with the element that has the largest share of its kinetic energy: 71 (70% S), 87 (56% Zr), 94 (90% S), 106 (100% S), 108 (59% S), 112 (100% S), 138 (52% Zr), 196 (94% S), 200 (98% S), 204 (57% S), 209 (55% S), 218 (100% S), 247 (73% S), 252 (73% S), 259 (61% S), 259 (72% S), 289 (82% S), 292 (97% S), 320 (76% S), 476 (99% S), 480 (99% S). In a polar crystal these are the transverse frequencies.", "Each element's frequency in cm⁻¹, if one of its atoms moved in every primitive cell, all in step, with the other atoms held, as a root mean square over sites and directions: Zr 177 and S 246. That leaves out the forces between an atom and its own copies, the nearest 3.7 Å away, so an atom that moved alone could be far faster. The root mean square of all the frequencies at Γ, with the three acoustic ones as zero, is 230 cm⁻¹."]}, "run_times": {"this_calculation": ["VASP, vdW-DF2 forces in one displaced cell for Γ phonons, 16 runs (8 atoms, 126 k-points): 75 s to 2.7 min each on 16 vCPUs (AMD EPYC), summing to 31 min."]}}